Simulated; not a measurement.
{"formula": "Rb2PbNiF6", "space_group": "Fm-3m", "property": "magnetic ground state among collinear orders", "method": {"name": "r²SCAN+U (U = 2.4 eV on Ni)", "program": "dft", "known_error": "On oxides and halides with a U in our tests, it told rightly whether a magnet has a net moment or is an antiferromagnet in 158 of 184, missed measured ordered moments by 0.3 μB on average, and gave an order to 10 of 11 that really have none. Its competing phases and elements may have used any of our builds. Put on one zero, their energies agreed within 0.13 meV per atom in nine of ten, but about one magnetic run in fifty ended in another state."}, "notes": ["The moments are spins alone, and a site's is that within a sphere whose radius is about 0.4 of its atom's shortest bond.", "The values with spin–orbit coupling rest on a further run, with no atom moved and the spins started along c. All the others leave it out.", "In our tests on five chlorides and bromides, the gap in r²SCAN with a U was up to 1.5 eV too narrow. We have tested no fluoride, whose gap may be several eV too narrow.", "With spin–orbit coupling a gap in r²SCAN+U is usually too narrow, so it needn't be nearer the real one than the gap without."], "caution": "Some of these results are doubtful; see the notes after them.", "structure": {"cell": {"a": 8.823}, "sites": [["Rb", "8c", 0.25, 0.25, 0.25], ["Pb", "4a", 0, 0, 0], ["Ni", "4b", 0.5, 0.5, 0.5], ["F", "24e", 0.2721, 0, 0]], "relaxed_in": "r²SCAN+U (U = 2.4 eV on Ni)", "starting_structure": "a calculated one from the Alexandria database"}, "values": {"magnetic_order": "antiferromagnetic", "kind_of_order_is_decided_in_this_method": true, "net_moment_μB_per_formula_unit": 0.0, "site_moments_μB": {"Ni": [1.74, -1.74]}, "with_spin_orbit": {"sizes_of_spin_moments_μB": {"Ni": 1.74}}, "without_it_on_the_same_k_points": {"sizes_of_spin_moments_μB": {"Ni": 1.74}}, "list_of_orders": [{"order": "the ground state's order (spins opposed in half of the Ni–Ni pairs at 6.24 Å)", "energy_meV_per_magnetic_atom": -3.3}, {"order": "spins opposed in 2/3 of the Ni–Ni pairs at 6.24 Å", "energy_meV_per_magnetic_atom": -0.5}, {"order": "parallel spins", "energy_meV_per_magnetic_atom": 0}, {"order": "no moments", "energy_meV_per_magnetic_atom": 2844}]}, "ground_state": {"method": "r²SCAN+U", "program": "dft", "energy_above_hull_meV_per_atom": 25}, "notes_on_the_results": {"notes": ["By their coarse meshes of k-points, the list's energies can be several meV off.", "Spins are opposed in half of the Ni–Ni pairs at 6.24 Å and in all at 8.82 Å. The spins form alternating (111) layers, 5.1 Å apart. With its spins parallel, the net moment is 2.00 μB per formula unit, which counts the spin outside the spheres too.", "This is the lowest state found from four collinear starts. The list's distances and energies, per Ni, are from rougher runs with fewer k-points, on the structure relaxed from parallel spins. With the full k-points, and relaxed only where that promised a gain, this state lies 3.3 meV per Ni below parallel spins. Relaxing this order promised next to no gain, so its structure is the one to which the parallel start relaxed. In the list, the state at +2844 is a metal."]}}